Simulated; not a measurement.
{"formula": "FeSc2SnO6", "space_group": "P1", "property": "Mössbauer parameters", "of": {"nucleus": "119Sn"}, "method": {"name": "r²SCAN", "program": "dft", "known_error": "In our tests its isomer shifts missed 27 measured ones by 0.12 mm/s on average, and its splittings were typically a quarter off, and too large for tin(II)."}, "notes": ["The parameters are for atoms at rest. Velocities are for the γ ray of 23.87 keV. They are calculated without the U, on the structure and in the magnetic order that r²SCAN+U gave. The splitting has the sign of eQVzz, for the excited level's tabulated quadrupole moment Q of −132 mb (Stone, IAEA, INDC(NDS)-0833, 2021).", "The hyperfine field rests on the calculated magnetic order, leaves out its orbital and dipolar parts, and isn't given as a value. At Sb in Pd₂MnSb it was 15% too large (Phys. Rev. C 13, OSTI 7362589).", "The isomer shift is against CaSnO₃ or SnO₂, from the density at the nucleus by a straight line that is fitted to the measured shifts of 27 sites. How well it ranks similar crystals hasn't been tested.", "Spin–orbit coupling is left out, which can move the gradients at and beside Sn. In our tests it moved some heavy elements' by next to nothing, and Bi's in Bi₂Se₃ by over half.", "The gradients are those of the magnetic state, whose order, uneven filling of the orbitals or slight distortion can give a site a gradient or an asymmetry that the structure's symmetry forbids.", "The remaining notes are on the crystal's structure and ground state.", "In our tests on oxides, the gap in r²SCAN with a U missed measured ones by 0.5 eV on average, and was about as often too wide as too narrow.", "r²SCAN+U can choose the wrong magnetic order, or give one to a crystal that really has none."], "caution": "The crystal's structure or ground state is in some doubt; see the notes after the results.", "values": {"sites": {"Sn": {"isomer_shift_mm_per_s": 0.23, "quadrupole_splitting_mm_per_s": -0.3, "Vzz_1e21_V_per_m2": 3.46, "asymmetry": 0.44, "Vzz_axis": "at 76° to its shortest bond (to O)", "contact_hyperfine_field_T": null}}}, "structure": {"cell": {"a": 5.304, "b": 5.328, "c": 5.647, "alpha": 117.23, "beta": 90.97, "gamma": 119.58}, "sites": [["Fe", "1a", 0, 0, 0], ["Sc", "1a", 0.2157, 0.4295, 0.6376], ["Sc", "1a", 0.7182, 0.4359, 0.1409], ["Sn", "1a", 0.5092, 0.0151, 0.5178], ["O", "1a", 0.1214, 0.5377, 0.3304], ["O", "1a", 0.322, 0.2213, 0.817], ["O", "1a", 0.4091, 0.2099, 0.3197], ["O", "1a", 0.6083, 0.9163, 0.8233], ["O", "1a", 0.8006, 0.9155, 0.331], ["O", "1a", 0.9067, 0.5001, 0.8161]], "relaxed_in": "r²SCAN+U (U = 2.5 eV on Fe)", "starting_structure": "a calculated one from the Alexandria database"}, "ground_state": {"method": "r²SCAN+U", "program": "dft", "energy_above_hull_meV_per_atom": 44, "magnetic_order": "antiferromagnetic"}, "notes_on_the_results": {"notes": ["At Sn the calculation gives a contact hyperfine field of size 3.6 T.", "By Löwdin's projections, Sn's valence shell holds 0.83 s and 1.52 p electrons, of which the p orbital along the axis of Vzz holds 0.50 electrons, and the two across it 0.51 each on average. These counts move charge from anions to cations, so they compare only between sites with like neighbours, and to about 0.03 electron. In our tests an imbalance of under 0.2 electron followed the gradient poorly. In a few test crystals an s electron was worth about +3.6 mm/s of shift, and a p electron −0.4.", "The remaining notes are on the crystal's structure and ground state.", "The lowest calculated mixture of competing phases rests on the fitted energy of Fe, with which that metal's compounds are usually off by 0.1 eV for each of its atoms, and seldom by over 0.3. Alloys and other metal-rich compounds of Fe are left out in r²SCAN+U, and one of them might lower the mixture.", "The electrons with a U may settle in several states, and this is the lowest that a search found in this cell."]}, "run_times": {"this_property": ["r²SCAN single point, 3 runs (20 atoms, spin-polarised): from 39 s (60 k-points) to 2.0 min (168 k-points) on 16 vCPUs (AMD EPYC), summing to 4.0 min.", "r²SCAN single point with electric field gradients (20 atoms, 168 k-points, spin-polarised): 80 s on 16 vCPUs (AMD EPYC).", "Together these used 86 vCPU-minutes."]}}